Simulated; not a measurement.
{"formula": "YScTa2Ge2", "space_group": "P4mm", "property": "magnetic ground state among collinear orders", "method": {"name": "r²SCAN", "program": "dft", "known_error": "On metals with no moment on V to Ni or in an f shell in our tests, it told rightly whether a magnet has a net moment or is an antiferromagnet in 4 of 7, gave moments to 7 of 18 that have no magnetic order, and made weak magnets' moments several times too large. Its competing phases and elements may have used any of our builds. Put on one zero, their energies agreed within 0.13 meV per atom in nine of ten, but about one magnetic run in fifty ended in another state."}, "notes": ["The moments are spins alone, and a site's is that within a sphere whose radius is about 0.4 of its atom's shortest bond.", "The values with spin–orbit coupling rest on a further run, with no atom moved and the spins started along c. All the others leave it out.", "The polarisation is averaged over about 0.1 eV.", "r²SCAN can give a metal moments that are too large, or that the real one lacks, and can choose the wrong order."], "caution": "Some of these results are doubtful; see the notes after them.", "structure": {"cell": {"a": 3.959, "c": 7.686}, "sites": [["Y", "1a", 0, 0, 0], ["Sc", "1b", 0.5, 0.5, 0.2971], ["Ta", "2c", 0.5, 0, 0.6381], ["Ge", "1a", 0, 0, 0.3877], ["Ge", "1b", 0.5, 0.5, 0.8889]], "relaxed_in": "r²SCAN", "starting_structure": "a calculated one from the Open Quantum Materials Database"}, "values": {"magnetic_order": "ferromagnetic", "kind_of_order_is_decided_in_this_method": true, "net_moment_μB_per_formula_unit": 1.29, "magnetisation_T": 0.12, "site_moments_μB": {"Y": 0.18, "Sc": 0.34, "Ta": 0.06}, "spin_polarisation_at_fermi_level_percent": 33, "with_spin_orbit": {"sizes_of_spin_moments_μB": {"Y": 0.17, "Sc": 0.33}, "net_spin_moment_μB_per_formula_unit": 1.26}, "without_it_on_the_same_k_points": {"sizes_of_spin_moments_μB": {"Y": 0.18, "Sc": 0.34}, "net_spin_moment_μB_per_formula_unit": 1.27}, "list_of_orders": [{"order": "parallel spins", "energy_meV_per_magnetic_atom": 0}, {"order": "spins opposed in all of the Sc–Y pairs at 6.08 Å and none at 6.66 Å", "energy_meV_per_magnetic_atom": 4.1}, {"order": "spins opposed in all of the Sc–Y pairs at 6.08 Å and half at 6.66 Å (0.2 μB on only half of the Y and 0.3 μB on only half of the Sc)", "energy_meV_per_magnetic_atom": 22}, {"order": "no moments", "energy_meV_per_magnetic_atom": 67}]}, "ground_state": {"method": "r²SCAN", "program": "dft", "energy_above_hull_meV_per_atom": 27}, "notes_on_the_results": {"notes": ["By their coarse meshes of k-points, the list's energies can be several meV off.", "This is the lowest state found from eight collinear starts. The list's distances and energies, per Y or Sc atom, are from rougher runs with fewer k-points, on the structure relaxed from parallel spins. With the full k-points, and relaxed only where that promised a gain, the best other state lies 7.7 meV per Y or Sc atom higher."]}}